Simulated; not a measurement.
{"film": "amorphous In–Ga–Zn oxide (In:Ga:Zn = 2:1:3)", "defect": "one added H", "method": "Plane-wave PAW DFT in VASP 6.6.1, with the potentials In_d, Ga_d_GW, Zn, O and H, at 450 eV, in a periodic amorphous cell of about 72 metal atoms, made self-consistent at the one k-point (¼, ¼, ¼). Each run begins with a rough one in PBEsol, which in a charged cell gives a BRMIX warning, as it starts from neutral atoms. Every run is a single point at a structure that r²SCAN relaxed in our DFT code, in a cell that a learned potential had quenched. A defect's structure is a minimum from a search about one site. It needn't be the lowest there, nor its charge the stable one. The cell has one defect for about 100 O, and a uniform background cancels any charge. Its O are matched to the perfect film's by the least movement, which also names any vacant site, and a distance from the defect is from the nearest of that site and its H. r²SCAN and LAK are meta-GGAs, and HSE06 is a screened hybrid. A quadrupole coupling, as NMR sees it, is C_Q = eQV_zz/h, where V_zz is the largest principal value in size of the electric field gradient at the nucleus, with the atoms at rest and no spin. η is that tensor's asymmetry, from 0 to 1, and near 1 the sign of C_Q means little. Q is 2.85783 for ²H, −25.58 for ¹⁷O, 772 for ¹¹⁵In, 107 for ⁷¹Ga and 122 for ⁶⁷Zn, in mb (Pyykkö, Mol. Phys. 116, 1328, 2018), the last good to 8%. The cores are frozen, so their polarisation is left out. The atoms described are any H, any hydroxyl's O, the nearest metal to any H on metal and, where electrons are trapped, the nearby metal or pair of metals whose spheres gain most s electrons in r²SCAN. Beside an H, those must also match the metals that hold the electrons in our DFT code. If that leaves no O or no metal, the most changed one is added, which is that within 4 Å whose 1s level the defect moves most, up or down. In, Ga and Zn count as bonded to O within 2.65, 2.35 and 2.5 Å, and to H within 2.45, 2.2 and 2.25, and H to O within 1.3.", "film's_making": "The film is modelled by 7 cubic, periodic and stoichiometric cells of 162 atoms, with no surface and no hydrogen of their own. A learned potential cooled each from a melt, at 10 K/ps from 1,900 to 700 K, at no pressure. 3 more of this film's cells were dropped for beginning to crystallise. r²SCAN relaxed the cells to zero pressure, though a cube keeps a shear stress of about 1 GPa, and aged them: it put a vacancy (neutral, and +2) or a proton at each O, or a hydride beside each metal atom, relaxed, undid that and relaxed again, and kept any form that was over 0.04 eV lower with no O–O or metal–metal bond. A wider search can still find lower ones. A sputtered or ALD film isn't made so, and its structure may differ.", "known_errors": "Against PySCF's r²SCAN with all electrons in 11 small molecules, the gradients at In, Ga and Zn were on average 10 to 12% too small with the usual potentials, and 2 to 4% with semicore ones, which free the next s and p shells. With either they were about 4% too small at O, and 3% too large at H. In four cells of amorphous InGaZnO₄, semicore potentials raised In's by 10%, Ga's by 9% and Zn's by 4%. No value here is corrected for that. In five defects' cells with the usual potentials, a cutoff of 600 eV or four k-points moved an element's in r²SCAN by under 1% on average. No larger cell was tried, and no second code has repeated a film.", "lab_check": "Against seven measured couplings of Zn, Ga and O in crystalline oxides and hydroxides, r²SCAN's median miss was 20%, which misses our bar of 15%, LAK's 20% and HSE06's 18%. r²SCAN's were 20 to 26% too small at three Ga, 43% at the one Zn, and up to 17% too large at three O. With semicore potentials, which we tried afterwards, its median miss was 18%. We found none at In or H, or in a film.", "series": "Quadrupole couplings: added H atoms in amorphous In–Ga–Zn oxide (In:Ga:Zn = 2:1:3)", "cell": {"name": "cell 4, site 109", "atoms_with_no_defect": "In24 Ga12 Zn36 O90", "side_Å": 12.63, "film's_density_g/cm³": 6.06}, "charge": "−1", "hydrogen_is": "H on metal", "atoms_within_4_Å_of_the_defect_or_described_below,_by_their_numbers_in_this_cell,_xyz_in_Å": "H 162: 0.00 0.00 0.00; Zn 50: -0.72 -0.62 -1.22; Zn 58: 1.62 0.28 0.60; Zn 71: -0.57 -0.45 1.78; O 76: 0.20 1.48 1.52; O 138: 2.33 -1.35 -0.34; O 88: -2.39 -0.65 1.14; O 106: -0.42 -2.60 -0.98; O 134: 0.56 -2.03 1.94; Zn 36: -0.47 2.81 0.33; O 131: 0.57 -0.59 -2.78; O 91: 2.47 1.62 -0.75; O 102: -2.06 0.31 -2.28; Zn 64: 2.96 -0.10 -1.68; Zn 70: -3.30 0.99 0.47; O 109: -0.39 3.07 -1.66; O 89: -2.41 2.63 0.29; O 110: 2.85 0.90 2.01; O 90: 0.10 -0.25 3.66; In 3: 1.26 -2.57 -2.34; Zn 55: 1.50 2.72 -2.03; In 23: 1.17 -3.51 0.68; In 16: 1.02 1.66 3.40", "about_this_form": ["This form came from a search for H on metal, which usually isn't the lowest at this charge: in r²SCAN a hydroxyl beside a metal–metal bond is often lower.", "The film doesn't go back once this defect is undone, so its changes include a lasting rearrangement."], "nuclei": [{"nucleus": "²H of atom 162", "is": "an H on metal", "neighbours_(and_how_many_O_each_metal_has)": "Zn at 1.55 Å (3 O), Zn at 1.75 Å (4 O), Zn at 1.92 Å (4 O); nearest O at 2.13 and 2.72 Å", "C_Q_MHz": {"r²SCAN": 0.087, "LAK": 0.089, "HSE06": 0.088}, "η": {"r²SCAN": 0.35, "LAK": 0.35, "HSE06": 0.36}}, {"nucleus": "¹⁷O of atom 134", "is": "the most changed O within 4 Å", "neighbours_(and_how_many_O_each_metal_has)": "Ga at 1.87 Å (5 O), Zn at 1.95 Å (4 O), In at 2.03 Å (5 O)", "from_the_defect_Å": 2.87, "in_the_perfect_film": "Ga at 1.88 Å (4 O), Zn at 1.96 Å (4 O), In at 2.17 Å (5 O), Zn at 2.23 Å (4 O)", "moved_from_there_Å": 0.3, "in_the_perfect_film_in_r²SCAN": {"C_Q_MHz": 2.71, "η": 0.18}, "C_Q_MHz": {"r²SCAN": 4.24, "LAK": 3.82, "HSE06": 4.51}, "η": {"r²SCAN": 0.3, "LAK": 0.31, "HSE06": 0.32}}, {"nucleus": "⁶⁷Zn of atom 50", "is": "the nearest metal to an H on metal", "neighbours": "O at 1.94, 2.01 and 2.03 Å; H at 1.55 Å; nearest metal In at 2.91 Å", "from_the_defect_Å": 1.55, "in_the_perfect_film": "O at 1.95, 1.96, 1.97 and 2.02 Å; nearest metal Zn at 2.95 Å", "moved_from_there_Å": 0.41, "in_the_perfect_film_in_r²SCAN": {"C_Q_MHz": 13.4, "η": 0.7}, "C_Q_MHz": {"r²SCAN": 20.7, "LAK": 21.3, "HSE06": 21.8}, "η": {"r²SCAN": 0.75, "LAK": 0.75, "HSE06": 0.77}}], "other_atoms_within_4_Å": {"columns": "the atom (and its neighbours), its distance from the defect in Å, C_Q in MHz in the perfect film in r²SCAN, the same here in r²SCAN, LAK and HSE06, and η here in r²SCAN", "rows": ["Zn 58 (4 O and 1 H, was 4 O) 1.75 28.0 21.0 21.8 22.1 0.41", "Zn 71 (4 O and 1 H, was 4 O) 1.92 -23.2 17.0 17.1 17.1 0.76", "O 76 (InZn3, was Zn4) 2.13 3.52 2.32 2.11 2.51 0.87", "O 138 (In2Zn2) 2.72 2.37 -1.90 -1.76 -1.99 0.19", "O 88 (InZn3) 2.72 -2.11 -2.10 2.04 -2.11 0.91", "O 106 (In2Zn2, was InZn2) 2.81 3.44 1.55 1.47 1.53 0.46", "Zn 36 (4 O) 2.87 -7.2 -14.5 -14.8 -15.2 0.98", "O 131 (In2Zn2, was InZn3) 2.90 -1.24 2.20 2.09 2.33 0.70", "O 91 (InZn3, was InZn2) 3.05 5.05 3.21 3.05 3.34 0.66", "O 102 (In2Zn2) 3.09 1.56 -1.37 -1.24 -1.41 0.37", "Zn 64 (4 O, was 5 O) 3.41 17.6 30.2 30.7 -31.2 1.00", "Zn 70 (4 O) 3.48 26.3 25.6 26.1 26.1 0.63", "O 109 (GaZn3) 3.51 -2.60 -2.61 -2.52 -2.72 0.26", "O 89 (GaZn2) 3.58 4.57 4.14 3.80 4.34 0.58", "O 110 (In2Zn2) 3.60 2.25 -1.90 -1.80 -2.02 0.70", "O 90 (In2GaZn, was In2Zn) 3.67 3.03 -1.10 -1.00 -1.23 0.76", "In 3 (6 O) 3.69 278 247 246 258 0.46", "Zn 55 (4 O) 3.71 -9.8 10.0 10.2 10.3 0.61", "In 23 (5 O) 3.76 265 297 -295 -310 1.00", "In 16 (6 O, was 5 O) 3.92 -272 306 305 321 0.88"]}, "run_times": ["r²SCAN ground state, with core levels and field gradients, in VASP, 2 runs (162 to 163 atoms): 500 to 672 s each on 16 vCPUs (Intel Xeon).", "LAK ground state, with core levels and field gradients, in VASP (163 atoms): 599 s on 16 vCPUs (Intel Xeon).", "HSE06 ground state, with core levels and field gradients, in VASP (163 atoms): 2,068 s on 16 vCPUs (AMD EPYC)."]}